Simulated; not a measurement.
{"formula": "Sc4RhIr2Ga", "space_group": "R-3m", "property": "orbital make-up of the electronic states", "method": {"name": "r²SCAN, with Löwdin's projections of the states", "program": "our DFT code", "known_error": "In our tests on 61 crystals, our DFT code and VASP agreed within 0.05 eV on a centre and 1 point on a share nine times in ten, but another choice of orbitals often changes a share by 10 to 60% of itself, and typically moves a centre by 0.1 eV, or by 0.3 for an early metal's d and 0.7 for a metal's p."}, "notes": ["Our DFT code projects the states on free atoms' orbitals, made orthogonal by Löwdin's method, and our own script averages over energy, so counts and shares are approximate.", "A shell's centre is the mean energy of the middle 80% of its filled states, over all its element's atoms, and its marks are the means around their 10% and 90% points. Its count includes its share of the bonds, so a formally empty shell has one too.", "Energies are from the Fermi level, and states are counted down to −12 eV, or −17 for Sc 3d, Ga 4s and Ga 4p. A shell may have gaps between its marks, so its centre is a mean and needn't be a level. Weight in a distant band can pull a mark far out, and the centre too.", "Densities of states are of both spins, and are converged to about 5%, except beside narrow peaks and in dips. Those at the Fermi level are averaged over about 0.1 eV, so beside a steep edge they take in its tail.", "The rest of the states lies in shells that aren't named, such as most elements' outer s, or in no orbital, as between the atoms. Most metals' empty p shells aren't projected on, so their neighbours' counts and shares take in part of that weight.", "The d shell of Sc is wide enough to take in part of the neighbours' states, so its weight in the filled states and at the Fermi level can be too high.", "These states are calculated without spin–orbit coupling, which would split Ir 5d."], "values": {"filled_shells": {"Sc 3d": {"electrons_per_atom": 1.8, "centre_eV": -2.69, "lower_mark_eV": -4.7, "upper_mark_eV": -0.6}, "Rh 4d": {"electrons_per_atom": 8.4, "centre_eV": -2.89, "lower_mark_eV": -4.2, "upper_mark_eV": -1.8}, "Ir 5d": {"electrons_per_atom": 8.1, "centre_eV": -3.04, "lower_mark_eV": -4.1, "upper_mark_eV": -1.8}, "Ga 4s": {"electrons_per_atom": 1.3, "centre_eV": -6.97, "lower_mark_eV": -8.2, "upper_mark_eV": -2.7}, "Ga 4p": {"electrons_per_atom": 2.6, "centre_eV": -2.85, "lower_mark_eV": -5.3, "upper_mark_eV": -0.6}}, "states_at_the_fermi_level_per_eV_per_atom": 0.37, "mean_states_per_eV_per_atom_in_ranges_from_the_fermi_level": {"−1.5 to 0 eV": 0.4, "−0.3 to 0 eV": 0.37, "0 to 0.3 eV": 0.4, "0 to 1.5 eV": 0.71}, "shares_at_the_fermi_level_percent": {"Sc 3d": 31, "Ir 5d": 26, "Rh 4d": 11, "Ga 4p": 9, "Ga 4s": 3, "the rest": 20}, "states_at_the_fermi_level_per_eV_per_atom_of_its_element": {"Sc 3d": 0.23, "Rh 4d": 0.34, "Ir 5d": 0.38, "Ga 4s": 0.1, "Ga 4p": 0.26}}, "structure": {"cell": {"a": 4.58, "c": 22.539}, "sites": [["Sc", "6c", 0, 0, 0.1225], ["Sc", "6c", 0, 0, 0.373], ["Rh", "3a", 0, 0, 0], ["Ir", "6c", 0, 0, 0.2493], ["Ga", "3b", 0, 0, 0.5]], "relaxed_in": "r²SCAN", "starting_structure": "a calculated one from the Alexandria database"}, "ground_state": {"method": "r²SCAN", "program": "our DFT code", "energy_above_hull_meV_per_atom": 21, "magnetic_order": "none"}, "notes_on_the_results": {"notes": ["Within 1.5 eV of the Fermi level the density of states, per eV and atom and averaged over about 0.1 eV, is highest (1.10) at the upper end of that range. Within 1.5 eV of the Fermi level it is lowest (0.26) at −1.20 eV."]}, "run_times": {"this_property": ["Our DFT code, r²SCAN single point with density of states (8 atoms, 9×9×9 k-mesh, 17×17×17 k-mesh for the density of states): 26 s on 16 vCPUs (AMD EPYC)."]}}